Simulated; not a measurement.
{"formula": "NaCa2BiCl8", "space_group": "P2/m", "property": "refractive index and optical absorption", "method": {"name": "r²SCAN+rVV10 by independent particles, moved to HSE06's gap, without excitons, local fields, phonons or spin–orbit coupling", "program": "dft", "known_error": "In our tests on 54 crystals with direct gaps over 1.2 eV, it missed the refractive index measured below the gap by 3% on average, while Abbe numbers were about a quarter too high, and absorption near the edge was often only half the measured."}, "notes": ["If p, d or f levels of Bi form a band edge, spin–orbit coupling mixes them, which can shrink the spread between polarisations.", "The onsets share the error of HSE06's gap. In our tests on 56 compounds of Tl, Pb or Bi, HSE06 without spin–orbit coupling missed the measured gap by 0.5 eV on average, and was usually too wide.", "Coordinates of k are in the reciprocal axes of the conventional cell.", "The remaining notes are on the crystal's structure and ground state.", "Without spin–orbit coupling, the gap in r²SCAN+rVV10 of a compound of Pb, Bi or Po can be far wider than the real one, as it is in PbTe and Bi₂Te₃.", "With spin–orbit coupling a gap in r²SCAN+rVV10 is usually too narrow, so it needn't be nearer the real one than the gap without."], "caution": "Some of these results are doubtful; see the notes after them.", "values": {"refractive_index_at_long_wavelengths": 1.82, "electronic_permittivity": 3.32, "refractive_index_at_589_nm": 1.87, "refractive_index_at_589_nm_by_polarisation": {"at 33° from c": 1.86, "at 33° from a": 1.86, "along b": 1.89}, "birefringence_at_long_wavelengths": 0.035, "birefringence_at_589_nm": 0.036, "abbe_number": 25, "onset_of_direct_absorption_at_1_per_μm_eV": 4.64, "onset_above_band_gap_eV": 0.0, "onset_of_direct_absorption_at_10_per_μm_eV": 4.85, "direct_absorption_at_589_nm_per_μm": 0, "efficiency_of_an_ideal_solar_cell_0.5_μm_thick_by_direct_absorption_percent": 0.0}, "structure": {"cell": {"a": 6.156, "b": 8.268, "c": 6.482, "beta": 90.34}, "sites": [["Na", "1a", 0, 0, 0], ["Ca", "2l", 0.5, 0.2394, 0.5], ["Bi", "1b", 0, 0.5, 0], ["Cl", "2m", 0.2623, 0, 0.3394], ["Cl", "2n", 0.2581, 0.5, 0.3477], ["Cl", "4o", 0.2429, 0.2577, 0.843]], "relaxed_in": "r²SCAN+rVV10", "starting_structure": "a calculated one from the Alexandria database"}, "ground_state": {"method": "r²SCAN+rVV10", "program": "dft", "energy_above_hull_meV_per_atom": 19, "magnetic_order": "none"}, "notes_on_the_results": {"notes": ["Every transition is moved up by 0.57 eV, which makes the least direct gap 4.64 eV, as in HSE06. That is also its band gap.", "The transition across r²SCAN+rVV10's least direct gap, at the zone-boundary point k = (0.5, 0.5, 0), is allowed: its Kane energy 2|p|²/m is 1.65 eV, as a mean over polarisations.", "Some polarisation reaches 1 per μm at 4.64 eV, and at 5.15 eV all of them do, a spread of 0.51 eV. The first polarisation lies at 21° from c and the last along b, 90° apart.", "Up to 12 eV, the mean ε₂, smoothed by 0.1 eV, has peaks of 4.8 at 5.6 eV, 3.5 at 6.9 eV and 2.6 at 7.8 eV.", "Spin–orbit coupling, which is left out, narrows the least direct gap by 0.95 eV, and may move the onsets by as much."]}, "run_times": {"this_property": ["HSE06 single point with band energies (12 atoms, 3×3×3 k-mesh, bands at 8 k-points): 29 s on 16 vCPUs (Intel Xeon).", "r²SCAN+rVV10 single point with independent-particle optics (12 atoms, 60 k-points, 120 bands, k·p interpolation between the k-points): 63 s on 4 vCPUs (Intel Xeon).", "r²SCAN+rVV10 single point with independent-particle optics (12 atoms, 60 k-points, 1 k-point for the optics, 40 empty bands): 33 s on 4 vCPUs (Intel Xeon).", "Together these used 14 vCPU-minutes."]}}